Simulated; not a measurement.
{"formula": "SnWO4", "space_group": "Pnna", "property": "electric field gradients and quadrupole couplings", "method": {"name": "r²SCAN", "program": "dft", "known_error": "In our tests on 74 crystals, 83 quadrupole couplings of various elements lay typically 10% from the measured ones, and within 25% four times in five, though small ones can be far off."}, "notes": ["The gradients are for atoms at rest. Vzz is the tensor's principal value of largest size. A coupling is the size of eQVzz/h, for the isotope's tabulated quadrupole moment Q (Stone, IAEA, INDC(NDS)-0833, 2021). A site's number counts its element's sites in the structure's order.", "Spin–orbit coupling is left out, which can move the gradients at and beside Sn and W. In our tests it moved some heavy elements' by next to nothing, and Bi's in Bi₂Se₃ by over half.", "We haven't compared a gradient at W with measurement, so the known error doesn't cover it.", "The remaining notes are on the crystal's structure and ground state.", "The gap in r²SCAN is typically 20 to 30% too narrow, by our tests."], "caution": "Some of these results are doubtful; see the notes after them.", "structure": {"cell": {"a": 5.629, "b": 11.713, "c": 5.017}, "sites": [["Sn", "4c", 0.25, 0, 0.2132], ["W", "4d", 0.6616, 0.25, 0.25], ["O", "8e", 0.0965, 0.1049, 0.8988], ["O", "8e", 0.1311, 0.7036, 0.999]], "relaxed_in": "r²SCAN", "starting_structure": "a measured one from the Crystallography Open Database"}, "values": {"sites": {"Sn": {"Vzz_1e21_V_per_m2": -17.3, "asymmetry": 0.0}, "W": {"Vzz_1e21_V_per_m2": -28.2, "asymmetry": 0.18}, "O1": {"Vzz_1e21_V_per_m2": 4.88, "asymmetry": 0.82, "Vzz_axis": "at 36° to its shortest bond (to W)", "isotope": "17O", "quadrupole_coupling_size_MHz": 3.02, "highest_NQR_line_MHz": 0.823}, "O2": {"Vzz_1e21_V_per_m2": 2.98, "asymmetry": 0.39, "Vzz_axis": "at 26° to its shortest bond (to W)", "isotope": "17O", "quadrupole_coupling_size_MHz": 1.85, "highest_NQR_line_MHz": 0.539}}}, "ground_state": {"method": "r²SCAN", "program": "dft", "energy_above_hull_meV_per_atom": 2, "magnetic_order": "none"}, "notes_on_the_results": {"notes": ["By Löwdin's projections, O1's p orbital along the axis of Vzz holds 1.56 electrons, and the two across it 1.70 each on average; O2's p orbital along the axis of Vzz holds 1.58 electrons, and the two across it 1.64 each on average. These counts move charge from anions to cations, so they compare only between sites with like neighbours, and to about 0.03 electron. So small an imbalance says little about the gradient.", "Where the asymmetry is near 1, Vzz's sign and axis say little."]}, "run_times": {"this_property": ["r²SCAN single point with electric field gradients (24 atoms, 120 k-points): 7 s on 16 vCPUs (AMD EPYC).", "r²SCAN single point (24 atoms, 120 k-points): 9 s on 16 vCPUs (AMD EPYC).", "Together these used 4.3 vCPU-minutes."]}}